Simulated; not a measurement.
{"material": "amorphous Sb₂₁Te₇₉", "family": "chalcogenide glasses", "design": {"Ge": 0, "As": 0, "Sb": 21, "Si": 0, "Ga": 0, "chalcogens": {"Te": 100}}, "nominal_atomic_percent": {"Sb": 21, "Te": 79.0}, "method": "One small cell of this glass, which a learned potential quenched from the melt. r²SCAN-D3 in the DFT code relaxed the atoms without spin, in a cell whose volume the potential had set, and HSE06 was run on the result. A gap lies between a cell's highest filled and lowest empty levels at Γ. The gap without tail states leaves about four orbitals per hundred atoms out of each band. The formation energy is from the elements' crystals, with no correction. The quench is many orders of magnitude faster than any real melt's, and the glass has no hydrogen or pores, so a deposited film may be denser or lighter. This composition may crystallise or unmix when it is really melted. In tests r²SCAN-D3 lowered the potential's resting cells by 20 to 75 meV/atom, so the potential's structures are approximate. No glass with Sb and without Ge was compared with measurements. In such selenides this potential has given Sb four Se at 2.72 Å, where measured Ge–Ga–Sb–Se glasses have three at 2.58 Å, so this network may be its artefact.", "check_against_measurements": "None of these values has been checked against measurements.", "atoms_in_the_cell": {"Sb": 16, "Te": 62}, "shows_crystalline_order": false, "formation_energy_ev_per_atom": 0.048, "r2scan_gap_ev": 0.235, "r2scan_gap_without_tail_states_ev": 0.828, "hse06_gap_ev": 0.364, "hse06_gap_without_tail_states_ev": 1.078, "relaxation": {"converged": true, "steps": 16, "energy_change_ev": -3.668, "largest_force_left_ev_per_angstrom": 0.063}, "structure_from_the_learned_potential": {"cubic_cell_side_angstrom": 13.925, "positions_angstrom": {"Sb": [[6.716, 2.594, 13.754], [8.783, 4.168, 9.024], [2.02, 0.473, 10.033], [12.521, 9.935, 8.673], [8.819, 9.249, 7.565], [5.746, 8.676, 10.323], [11.079, 0.381, 3.956], [4.027, 11.282, 1.691], [0.615, 8.522, 3.527], [12.352, 7.121, 11.58], [0.457, 12.741, 6.624], [1.199, 1.315, 3.052], [2.169, 3.232, 13.467], [0.03, 11.263, 2.484], [8.503, 5.707, 1.829], [7.196, 2.859, 5.041]], "Te": [[0.758, 9.865, 6.773], [2.594, 6.813, 11.162], [8.548, 2.86, 2.275], [0.054, 5.776, 5.852], [11.781, 11.718, 4.911], [10.179, 8.812, 10.798], [0.657, 8.925, 10.943], [1.044, 2.823, 8.654], [11.393, 5.739, 3.195], [12.25, 11.351, 12.516], [11.796, 3.028, 0.357], [5.785, 10.069, 13.54], [1.7, 11.258, 0.139], [11.352, 8.444, 3.885], [10.393, 2.009, 7.907], [9.827, 12.674, 12.934], [6.009, 13.209, 10.51], [7.597, 10.888, 10.164], [8.628, 0.526, 6.139], [8.767, 5.522, 6.304], [7.64, 9.113, 1.384], [0.381, 1.197, 12.45], [10.961, 3.948, 5.472], [2.2, 4.921, 4.126], [13.17, 1.543, 5.5], [6.231, 5.733, 13.744], [6.512, 7.351, 7.917], [8.177, 9.711, 4.831], [6.17, 11.44, 5.641], [8.898, 2.479, 11.751], [3.651, 8.718, 2.98], [10.521, 11.868, 7.615], [3.734, 10.41, 8.885], [3.649, 11.893, 11.362], [4.447, 2.374, 11.548], [9.7, 0.181, 10.304], [4.5, 4.632, 2.032], [2.923, 7.331, 0.06], [3.318, 13.409, 7.432], [5.071, 1.125, 4.262], [6.647, 13.588, 13.848], [4.071, 9.638, 5.797], [7.188, 13.331, 2.659], [2.146, 12.532, 3.996], [10.297, 5.287, 13.245], [6.213, 5.804, 3.88], [6.408, 2.784, 8.212], [9.397, 11.396, 1.744], [3.993, 5.826, 6.203], [1.823, 6.478, 7.915], [13.043, 3.275, 10.656], [3.248, 1.074, 0.964], [12.012, 5.621, 9.184], [0.224, 7.588, 0.815], [11.307, 7.759, 6.961], [11.629, 9.611, 0.827], [8.072, 6.963, 11.634], [12.911, 0.123, 1.612], [3.128, 2.046, 6.256], [13.573, 12.891, 9.48], [4.807, 4.516, 9.828], [0.14, 3.989, 1.8]]}}, "structure_relaxed_by_dft": {"cubic_cell_side_angstrom": 13.925, "positions_angstrom": {"Sb": [[6.726, 2.625, 13.545], [8.3, 4.073, 9.036], [2.092, 0.517, 9.755], [12.843, 10.608, 8.928], [9.133, 9.06, 7.931], [5.128, 8.919, 10.541], [11.097, 0.29, 3.638], [4.371, 10.936, 1.661], [0.656, 8.463, 3.641], [12.201, 6.922, 11.454], [0.705, 13.027, 6.204], [0.972, 1.323, 2.77], [2.416, 3.459, 13.545], [0.122, 11.196, 2.443], [8.695, 5.652, 2.079], [7.41, 2.625, 4.839]], "Te": [[0.852, 10.227, 6.774], [2.385, 6.655, 11.363], [8.767, 2.778, 2.221], [0.064, 5.413, 5.847], [12.196, 11.828, 4.788], [10.019, 8.798, 11.397], [0.473, 8.643, 10.858], [1.309, 2.94, 8.436], [11.354, 5.733, 3.463], [12.383, 11.572, 12.501], [11.745, 3.352, 13.818], [6.215, 9.915, 13.624], [2.045, 10.818, 0.122], [11.608, 8.479, 3.765], [10.135, 1.967, 7.859], [9.713, 12.634, 12.981], [6.103, 13.299, 10.362], [7.21, 10.756, 9.857], [8.108, 0.255, 6.984], [8.298, 5.844, 6.573], [7.89, 8.995, 1.723], [0.585, 1.643, 12.234], [10.443, 4.003, 5.754], [2.133, 4.536, 4.225], [12.74, 2.039, 5.05], [6.22, 5.829, 13.862], [5.666, 7.225, 8.232], [8.194, 9.234, 5.228], [6.423, 11.334, 5.286], [9.127, 2.615, 11.79], [3.972, 8.535, 3.162], [10.35, 11.677, 8.065], [3.0, 10.658, 9.51], [3.901, 12.158, 11.716], [4.563, 2.34, 11.582], [9.666, 0.162, 10.569], [4.84, 4.224, 1.868], [3.013, 6.957, 0.217], [3.543, 13.468, 7.308], [5.269, 0.966, 3.934], [6.729, 13.567, 13.549], [4.111, 9.894, 5.659], [7.484, 13.552, 2.405], [2.277, 12.643, 3.763], [10.344, 5.707, 13.694], [6.224, 5.216, 4.285], [6.242, 2.443, 8.075], [9.525, 11.263, 1.94], [3.858, 5.992, 6.305], [1.603, 6.768, 7.771], [13.067, 3.185, 10.345], [2.741, 0.773, 0.519], [11.689, 5.733, 8.958], [0.319, 7.464, 0.972], [11.665, 7.898, 7.22], [11.823, 9.783, 0.736], [7.844, 7.062, 11.134], [12.798, 0.048, 1.332], [3.275, 2.061, 6.056], [13.32, 13.446, 9.251], [5.08, 4.636, 9.887], [0.073, 3.992, 1.547]]}}, "run_times": ["a learned potential's quench at 0.5 K/ps in LAMMPS, 4 melts to a run, 4 runs (400 atoms): 5,359 to 6,259 s each on 4 vCPUs (AMD EPYC).", "a learned potential's quench of 6 small cells in LAMMPS (78 atoms): 231 s on 4 vCPUs (AMD EPYC).", "r²SCAN-D3 relaxation, 6 runs (77 to 83 atoms): 298 to 562 s each on 16 vCPUs (AMD EPYC, Intel Xeon).", "r²SCAN-D3 single point, 6 runs (77 to 83 atoms): 10 to 43 s each on 16 vCPUs (AMD EPYC, Intel Xeon).", "HSE06 single point, 6 runs (77 to 83 atoms): 60 to 78 s each on 16 vCPUs (Intel Xeon)."]}